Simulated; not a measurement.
{"material": "amorphous SiO₂/largely crystalline HfO₂ with an oxide layer of 50% Be and 50% Ho, at 10.9×10¹⁴ cations/cm²", "family": "thinner and thicker dipole layers between amorphous silica and largely crystalline hafnia", "design": {"dopant": "Ho", "codopant": "Be", "share": 50, "cations": 12}, "added_cations_1e14_per_cm2": {"Be": 5.44, "Ho": 5.44}, "method": "Learned potentials made this structure. NEP89 quenched the two films, and PET-MAD relaxed them, and then, with every mass set to 25 u, melted the middle of the stack at 5000 K, held it at 3200 K for 4.5 ps, cooled it to 1400 K in 9 ps and then to 100 K, and relaxed it. r²SCAN in our DFT code at 500 eV (PAW, Γ point, dipole correction) then relaxed it for up to 12 steps, towards 0.12 eV/Å. Atoms tagged 0 stayed where the potentials put them, and those tagged 2 moved as one body. The undoped stacks' and crystalline oxides' values were calculated beforehand in our DFT code, with the same PAW files. A threshold shift is the vacuum step of a blank, which is the same stack with a layer of HfO₂, less this stack's. The learned potential is poor for open 4f shells, so it melted Y in place of Ho, and only the DFT relaxation tells the two apart. There Ho is trivalent, with its 4f electrons held in the core, so their levels are left out of the gap. The blank's layer has as many cations as this one. What HSE06 adds to the blank is taken from a blank with eight. No cell was tested for whether bonds still join the silica to the hafnia.", "check_against_measurements": "At this dose the method failed its check. With La, Al and Y, mean shifts from the blank were 0.37 V off, where predicting no shift gives 0.29, though the three came out in the measured order. From the stack with no layer, which wasn't the check's zero, they were 0.20 V off. The measured values were interpolated or scaled from other doses, and the other elements and quantities are unchecked at this one. No measured shift was compared for Be. No measured shift was compared for Ho.", "limits": "There is no silicon channel, gate metal or fixed charge, and the layer was put at the interface by hand. The potentials have no explicit long-range electrostatics. PET-MAD's energies favour large dipoles more than r²SCAN's do, so it probably exaggerates differences between layers. The slab's free faces can set its gap. The melt's height is fixed by an assumed volume for each oxide, which the added thickness mostly repeats.", "note": "This is one small glass. Its step scatters from glass to glass by 0.6 to 1.2 V, depending on the layer, so only the mean of many is a prediction. A state's shares are as our DFT code divides it among the atoms, and another division would give other shares.", "caution": "Some of these results are doubtful; see the notes after them.", "zero_of_the_shifts": "The blank only adds HfO₂ to HfO₂, which should shift nothing, yet its vacuum step lies 0.41 ± 0.05 V from that of the stack with no layer, for an unknown cause. So the zero of these shifts is unsure by about that much, and those from the blank were mostly more negative than the measured ones. This layer's mean shift is negative from the blank and positive from the stack with no layer, so the calculation doesn't show which way it moves a threshold.", "threshold_shift_of_all_cells_V": {"mean": -0.375, "standard_error": 0.075, "cells": 128, "mean_from_the_stack_with_no_layer": 0.035}, "r2SCAN": {"vacuum_step_hafnia_less_silica_eV": -1.514, "slab_gap_eV": 4.082, "highest_filled_state_shares": {"O": 0.95, "Si": 0.01, "Hf": 0.01, "Ho": 0.02, "Be": 0.01}, "lowest_empty_state_shares": {"O": 0.39, "Si": 0.0, "Hf": 0.61, "Ho": 0.0, "Be": 0.0}, "threshold_shift_V": -0.341, "largest_force_left_eV_per_angstrom": 0.105, "dopants": {"Be": {"effective_coordination_number": 3.16, "oxygen_bond_angstrom": 1.586, "share_of_its_oxygens_on_Si": 0.29, "share_of_its_oxygens_on_Hf": 0.53}, "Ho": {"effective_coordination_number": 4.95, "oxygen_bond_angstrom": 2.266, "share_of_its_oxygens_on_Si": 0.75, "share_of_its_oxygens_on_Hf": 0.29}}, "Si_O_Si_bridges": 38, "oxygens_on_one_Si": 20, "O_O_bonds": 0}, "structure_from_the_learned_potentials": {"cell_angstrom": [10.5, 10.5, 30.0], "elements": "O O Si O O Si O Si Si O O O Si O O O O O O O O O O Si O O O O O Si Si O Si Si O O O O Si O O O O Si Si O Si Si Si O O Si Si O Si O O O Si O O O Si O Si O O Si O O O Si O O Hf O O O Hf O Hf O O O O O O Hf O O Hf O O O O O Hf O Hf O Hf O Hf O Hf Hf O Hf Hf Hf O Hf O O Hf O O Hf O Hf O Hf O O O O O O O O Hf Hf O Hf O O O O Hf O Hf O O O Ho O O O O Ho Be O Ho Be O O Ho Be Be O Be O O Be O O Ho O O O Ho", "tags": "101110010000011110111100011001100101111000100010100000101101001000011010121221211211122112111121122211222212222121212122112212211112111222211212111111111111111111111111111", "positions_angstrom": [[9.031, 6.752, 10.386], [4.267, 9.809, 9.043], [1.364, 8.217, 11.487], [0.527, 0.937, 13.442], [2.402, 7.951, 12.714], [1.011, 0.326, 6.995], [6.202, 9.382, 7.122], [9.074, 8.221, 12.776], [4.406, 6.244, 7.464], [1.91, 1.123, 5.894], [3.037, 5.492, 7.855], [6.726, 3.792, 5.434], [10.164, 8.204, 6.883], [0.83, 2.864, 11.579], [8.67, 9.126, 14.042], [9.547, 3.608, 14.591], [3.437, 3.119, 11.905], [7.624, 4.59, 7.853], [2.086, 9.313, 10.57], [9.321, 6.654, 13.05], [4.68, 7.91, 16.91], [4.216, 9.993, 12.508], [8.337, 10.475, 8.113], [10.288, 6.881, 9.424], [7.386, 8.302, 9.161], [2.05, 3.883, 9.627], [7.808, 8.535, 11.756], [5.408, 3.419, 7.716], [9.9, 5.67, 8.418], [1.376, 0.558, 14.752], [5.606, 1.842, 15.503], [10.489, 1.35, 7.701], [3.357, 1.663, 6.421], [2.291, 2.798, 10.827], [8.288, 2.269, 6.781], [5.758, 4.432, 12.798], [1.57, 5.204, 13.834], [5.449, 0.69, 20.762], [7.615, 7.495, 10.552], [9.252, 4.658, 5.931], [2.946, 2.609, 7.702], [0.332, 9.541, 6.27], [4.385, 2.371, 14.517], [2.288, 4.052, 8.03], [7.985, 3.82, 6.462], [8.599, 2.178, 9.417], [8.09, 2.251, 10.998], [4.647, 9.438, 7.502], [2.787, 10.331, 9.563], [0.233, 6.815, 6.248], [1.908, 10.267, 8.22], [6.268, 4.406, 8.706], [8.918, 1.454, 8.019], [4.84, 5.424, 6.098], [3.423, 9.024, 13.494], [10.433, 8.205, 8.497], [6.683, 6.272, 11.076], [6.158, 3.898, 10.192], [7.622, 9.087, 7.776], [1.032, 6.893, 10.518], [4.16, 0.255, 6.648], [5.475, 5.844, 8.673], [6.662, 4.703, 11.536], [4.175, 7.852, 7.254], [10.364, 5.351, 6.886], [8.543, 8.26, 6.723], [1.026, 4.237, 7.029], [9.771, 4.5, 15.892], [10.459, 8.787, 12.054], [4.233, 2.712, 5.504], [6.689, 1.569, 11.252], [5.255, 3.833, 6.12], [9.285, 7.911, 17.346], [6.726, 0.786, 24.505], [6.48, 2.476, 20.429], [6.729, 4.285, 24.515], [1.475, 0.784, 24.506], [8.092, 7.882, 20.461], [2.77, 9.526, 24.137], [0.622, 9.092, 18.711], [6.838, 6.148, 20.465], [9.496, 2.533, 22.746], [5.065, 2.493, 18.937], [8.164, 3.896, 11.584], [6.474, 0.95, 14.365], [9.168, 7.785, 24.558], [6.774, 6.032, 22.554], [2.066, 5.668, 17.64], [5.864, 4.334, 20.915], [6.771, 9.535, 22.548], [9.655, 9.925, 17.276], [8.752, 10.042, 19.173], [0.161, 3.207, 20.168], [2.208, 6.767, 15.981], [6.775, 2.542, 22.552], [4.449, 5.608, 15.507], [9.612, 4.271, 18.76], [1.523, 6.03, 22.554], [2.773, 2.529, 24.139], [6.727, 7.787, 24.507], [7.06, 9.64, 20.424], [8.124, 2.892, 19.293], [8.022, 9.532, 24.132], [4.243, 9.528, 22.746], [0.109, 0.783, 23.032], [8.023, 2.531, 24.136], [5.584, 7.786, 20.838], [8.023, 6.032, 24.139], [2.772, 6.027, 24.141], [0.108, 7.782, 23.033], [3.916, 7.779, 24.564], [1.671, 2.177, 17.445], [3.921, 4.278, 24.566], [0.464, 4.007, 16.975], [5.357, 7.78, 23.036], [3.048, 6.607, 18.977], [4.245, 6.03, 22.753], [9.459, 1.376, 19.841], [1.475, 7.779, 24.509], [0.112, 4.283, 23.036], [3.473, 9.383, 19.661], [1.627, 9.466, 20.358], [9.168, 0.78, 24.557], [9.494, 9.534, 22.74], [5.957, 6.161, 18.686], [3.916, 0.774, 24.559], [1.525, 2.539, 22.552], [8.563, 4.629, 16.987], [2.65, 2.3, 19.897], [0.618, 0.75, 20.873], [4.626, 7.773, 18.876], [5.362, 4.282, 23.04], [0.375, 5.938, 18.684], [4.515, 0.523, 18.603], [10.317, 1.431, 17.984], [4.248, 2.532, 22.752], [1.521, 9.53, 22.55], [9.171, 4.281, 24.559], [5.357, 0.78, 23.034], [2.729, 0.615, 17.808], [9.765, 7.55, 19.33], [1.478, 4.282, 24.514], [5.956, 9.511, 18.711], [9.496, 6.032, 22.75], [8.754, 0.723, 14.315], [1.813, 1.918, 15.518], [4.395, 8.158, 14.458], [2.918, 3.826, 17.883], [7.36, 7.063, 15.81], [3.774, 4.386, 13.826], [3.925, 7.125, 15.661], [6.319, 3.129, 16.123], [5.001, 1.46, 12.506], [0.118, 1.676, 12.214], [5.208, 0.684, 16.639], [0.186, 10.414, 15.662], [10.186, 4.742, 12.766], [1.459, 2.378, 20.828], [3.635, 3.122, 19.108], [8.028, 10.372, 16.328], [8.861, 7.062, 16.096], [10.15, 6.075, 15.553], [9.117, 1.53, 12.035], [1.206, 6.199, 14.932], [0.452, 7.908, 20.926], [8.667, 5.627, 19.783], [6.269, 9.052, 15.723], [2.51, 9.969, 14.483], [2.738, 1.303, 10.256], [7.912, 0.95, 20.993], [6.289, 5.266, 16.576]]}, "structure_after_r2SCAN": {"cell_angstrom": [10.5, 10.5, 30.0], "elements": "O O Si O O Si O Si Si O O O Si O O O O O O O O O O Si O O O O O Si Si O Si Si O O O O Si O O O O Si Si O Si Si Si O O Si Si O Si O O O Si O O O Si O Si O O Si O O O Si O O Hf O O O Hf O Hf O O O O O O Hf O O Hf O O O O O Hf O Hf O Hf O Hf O Hf Hf O Hf Hf Hf O Hf O O Hf O O Hf O Hf O Hf O O O O O O O O Hf Hf O Hf O O O O Hf O Hf O O O Ho O O O O Ho Be O Ho Be O O Ho Be Be O Be O O Be O O Ho O O O Ho", "tags": "101110010000011110111100011001100101111000100010100000101101001000011010121221211211122112111121122211222212222121212122112212211112111222211212111111111111111111111111111", "positions_angstrom": [[9.046, 6.757, 10.38], [4.267, 9.809, 9.043], [1.461, 8.1, 11.453], [0.735, 0.705, 13.164], [2.609, 7.745, 12.539], [1.011, 0.326, 6.995], [6.202, 9.382, 7.122], [9.143, 8.032, 12.765], [4.406, 6.244, 7.464], [1.91, 1.123, 5.894], [3.037, 5.492, 7.855], [6.726, 3.792, 5.434], [10.164, 8.204, 6.883], [0.936, 2.859, 11.57], [8.737, 8.912, 14.056], [9.822, 3.372, 14.461], [3.572, 2.964, 11.933], [7.624, 4.59, 7.853], [2.062, 9.291, 10.566], [9.309, 6.457, 12.983], [5.079, 7.746, 16.723], [4.577, 9.645, 12.269], [8.337, 10.475, 8.113], [10.288, 6.881, 9.424], [7.386, 8.302, 9.161], [2.173, 3.869, 9.651], [7.918, 8.512, 11.755], [5.408, 3.419, 7.716], [9.9, 5.67, 8.418], [1.644, 0.338, 14.435], [5.966, 1.65, 15.364], [10.489, 1.35, 7.701], [3.357, 1.663, 6.421], [2.405, 2.762, 10.836], [8.288, 2.269, 6.781], [5.87, 4.511, 12.846], [1.824, 5.045, 13.721], [6.007, 0.467, 20.569], [7.631, 7.5, 10.543], [9.252, 4.658, 5.931], [2.946, 2.609, 7.702], [0.332, 9.541, 6.27], [4.704, 2.19, 14.434], [2.288, 4.052, 8.03], [7.985, 3.82, 6.462], [8.599, 2.178, 9.417], [8.144, 2.252, 11.005], [4.647, 9.438, 7.502], [2.785, 10.296, 9.561], [0.233, 6.815, 6.248], [1.908, 10.267, 8.22], [6.268, 4.406, 8.706], [8.918, 1.454, 8.019], [4.84, 5.424, 6.098], [3.724, 8.743, 13.272], [10.433, 8.205, 8.497], [6.711, 6.282, 11.069], [6.189, 3.92, 10.206], [7.622, 9.087, 7.776], [1.073, 6.828, 10.455], [4.16, 0.255, 6.648], [5.475, 5.844, 8.673], [6.738, 4.718, 11.539], [4.175, 7.852, 7.254], [10.364, 5.351, 6.886], [8.543, 8.26, 6.723], [1.026, 4.237, 7.029], [10.129, 4.272, 15.748], [10.583, 8.581, 12.154], [4.233, 2.712, 5.504], [6.743, 1.568, 11.245], [5.255, 3.833, 6.12], [9.718, 7.689, 17.157], [7.32, 0.57, 24.296], [7.032, 2.273, 20.218], [7.323, 4.069, 24.306], [2.069, 0.568, 24.297], [8.673, 7.694, 20.168], [3.365, 9.31, 23.928], [1.032, 8.948, 18.544], [7.442, 5.946, 20.251], [10.09, 2.317, 22.537], [5.604, 2.288, 18.742], [8.224, 3.883, 11.575], [6.745, 0.706, 14.206], [9.762, 7.569, 24.349], [7.368, 5.816, 22.345], [2.763, 5.372, 17.312], [6.458, 4.131, 20.711], [7.365, 9.319, 22.339], [10.047, 9.705, 17.072], [9.134, 9.953, 18.898], [0.822, 2.944, 19.892], [2.472, 6.714, 15.813], [7.369, 2.326, 22.343], [4.497, 5.305, 15.775], [10.229, 4.066, 18.583], [2.117, 5.814, 22.345], [3.367, 2.313, 23.93], [7.321, 7.57, 24.298], [7.588, 9.433, 20.193], [8.709, 2.716, 19.168], [8.616, 9.316, 23.923], [4.837, 9.312, 22.537], [0.703, 0.567, 22.823], [8.618, 2.315, 23.927], [6.166, 7.568, 20.632], [8.617, 5.816, 23.93], [3.366, 5.811, 23.932], [0.702, 7.566, 22.824], [4.51, 7.563, 24.355], [2.092, 1.889, 17.115], [4.515, 4.062, 24.357], [0.914, 3.783, 16.698], [5.951, 7.564, 22.827], [3.65, 6.273, 18.727], [4.84, 5.814, 22.544], [9.977, 1.165, 19.638], [2.069, 7.563, 24.3], [0.706, 4.067, 22.827], [3.956, 9.108, 19.47], [2.122, 9.265, 20.156], [9.762, 0.564, 24.348], [10.088, 9.318, 22.531], [6.532, 5.963, 18.48], [4.51, 0.558, 24.35], [2.12, 2.323, 22.343], [8.986, 4.414, 16.902], [3.349, 1.857, 19.839], [1.135, 0.533, 20.683], [5.151, 7.543, 18.686], [5.956, 4.066, 22.831], [0.998, 5.696, 18.403], [4.943, 0.315, 18.487], [10.79, 1.177, 17.739], [4.842, 2.316, 22.543], [2.115, 9.314, 22.341], [9.765, 4.064, 24.35], [5.951, 0.564, 22.825], [3.172, 0.388, 17.601], [10.38, 7.257, 19.094], [2.072, 4.066, 24.305], [6.414, 9.307, 18.507], [10.09, 5.816, 22.541], [9.009, 0.541, 14.195], [2.124, 1.698, 15.18], [4.629, 7.857, 14.281], [3.32, 3.435, 17.758], [7.693, 6.824, 15.713], [3.97, 4.18, 13.798], [4.167, 7.005, 15.569], [6.74, 2.947, 15.887], [5.123, 1.179, 12.465], [0.223, 1.627, 12.11], [5.616, 0.504, 16.505], [0.51, 10.172, 15.389], [10.366, 4.632, 12.751], [2.058, 2.074, 20.616], [4.126, 2.794, 18.943], [8.395, 10.247, 16.203], [9.204, 6.82, 15.957], [10.429, 5.85, 15.332], [9.212, 1.521, 11.998], [1.49, 6.069, 14.815], [1.039, 7.663, 20.707], [9.299, 5.402, 19.653], [6.702, 8.88, 15.581], [2.849, 9.833, 14.155], [2.763, 1.257, 10.263], [8.47, 0.73, 20.83], [6.657, 5.048, 16.434]]}, "notes_on_the_results": {"known_limit": "Where our DFT code holds a lanthanide's 4f shell in the core, it uses pslibrary's PAW files with an added f projector. That projector was set by agreement with VASP, so a repeat in VASP isn't wholly independent. "}, "run_times": ["melt and quench of 2 cells with the learned potential PET-MAD, 64 runs (171 atoms): 2,297 to 5,352 s each on 4 vCPUs (AMD EPYC, Intel Xeon).", "r²SCAN relaxation in our DFT code, 128 runs (171 atoms): 134 to 730 s each on 16 vCPUs (AMD EPYC, Intel Xeon).", "HSE06 single point in our DFT code, 4 runs (171 atoms): 404 to 484 s each on 16 vCPUs (AMD EPYC)."]}